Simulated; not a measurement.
{"formula": "CsPdPuCl6", "space_group": "P312", "property": "orbital make-up of the electronic states", "method": {"name": "r²SCAN+U (U = 1 eV on Pu), with Löwdin's projections of the states", "program": "dft", "known_error": "We haven't tested it with a U on an f shell, and without a U another choice of orbitals often changes a share by 10 to 60% of itself, and typically moves a centre by 0.1 eV, or by 0.3 for an early metal's d and 0.7 for a metal's p."}, "notes": ["The DFT code projects the states on free atoms' orbitals, made orthogonal by Löwdin's method, and our own script averages over energy, so counts and shares are approximate.", "A shell's centre is the mean energy of the middle 80% of its filled states, over all its element's atoms, and its marks are the means around their 10% and 90% points. Its count includes its share of the bonds, so a formally empty shell has one too.", "Energies are from the valence-band top, and states are counted down to −12 eV, or −17 for Cs 5p, Pu 6d and Cl 3p. A shell may have gaps between its marks, so its centre is a mean and needn't be a level. Weight in a distant band can pull a mark far out, and the centre too.", "The U lowers the filled states of the shell that it acts on and raises the empty ones, so these figures depend on its size.", "In reality the 5f states of Pu are much changed by spin–orbit coupling and by correlation, which are left out, so their figures are only a rough guide.", "The shares of the highest filled and the lowest empty state are means over any states that are degenerate with them. Those within 0.3 eV can differ, since a flatter band nearby can outweigh that state.", "The rest of the states lies in shells that aren't named, such as most elements' outer s, or in no orbital, as between the atoms. Most metals' empty p shells aren't projected on, so their neighbours' counts and shares take in part of that weight.", "The empty d shell of Cs isn't projected on, so the other atoms' shares take in part of that weight.", "The d shell of Pu is wide enough to take in part of the neighbours' states, so its weight in the filled states can be too high.", "These states are calculated without spin–orbit coupling, which would split Cs 5p.", "The remaining notes are on the crystal's structure and ground state.", "With spin–orbit coupling a gap in r²SCAN+U is usually too narrow, so it needn't be nearer the real one than the gap without.", "r²SCAN+U can choose the wrong magnetic order, or give one to a crystal that really has none."], "caution": "The crystal's structure or ground state is in some doubt; see the notes after the results.", "values": {"filled_shells": {"Cs 5p": {"electrons_per_atom": 6.0, "centre_eV": -7.48, "lower_mark_eV": -7.5, "upper_mark_eV": -7.4}, "Pd 4d": {"electrons_per_atom": 8.6, "centre_eV": -2.57, "lower_mark_eV": -4.6, "upper_mark_eV": -0.9}, "Pu 6d": {"electrons_per_atom": 1.8, "centre_eV": null, "lower_mark_eV": null, "upper_mark_eV": -2.2}, "Pu 5f": {"electrons_per_atom": 5.2, "centre_eV": -0.56, "lower_mark_eV": -2.2, "upper_mark_eV": 0.0}, "Cl 3p": {"electrons_per_atom": 5.4, "centre_eV": -2.8, "lower_mark_eV": -4.1, "upper_mark_eV": -1.5}}, "shares_within_0.3_eV_of_the_valence_band_top_percent": {"Pu 5f": 92, "Cl 3p": 7, "Pd 4d": 1, "the rest": 1}, "shares_within_0.3_eV_of_the_conduction_band_bottom_percent": {"Pd 4d": 58, "Cl 3p": 34, "Pu 5f": 3, "Pu 6d": 1, "the rest": 4}, "shares_of_the_highest_filled_state_percent": {"Pu 5f": 98, "Cl 3p": 1, "the rest": 1}, "shares_of_the_lowest_empty_state_percent": {"Pd 4d": 59, "Cl 3p": 32, "Pu 5f": 3, "Pu 6d": 2, "the rest": 4}, "other_spins_edge_below_the_valence_band_top_eV": 0.43, "other_spins_edge_above_the_conduction_band_bottom_eV": 2.65, "top_and_bottom_have_opposite_spins": false}, "structure": {"cell": {"a": 6.783, "c": 7.94}, "sites": [["Cs", "1a", 0, 0, 0], ["Pd", "1d", "1/3", "2/3", 0.5], ["Pu", "1f", "2/3", "1/3", 0.5], ["Cl", "6l", 0.0211, 0.3729, 0.6891]], "relaxed_in": "r²SCAN+U (U = 1 eV on Pu)", "starting_structure": "a calculated one from the Alexandria database"}, "ground_state": {"method": "r²SCAN+U", "program": "dft", "energy_above_hull_meV_per_atom": 55, "magnetic_order": "ferrimagnetic", "kind_of_order_is_decided_in_this_method": false}, "notes_on_the_results": {"notes": ["Part of Pu 6d lies far down, among the s bands, which pull its lower mark down to −15.1 eV, and can pull its centre too, which comes out at −6.01 eV, so neither is given as a value.", "The highest energy at which Cs 5p holds most of the states is −7.42 eV, and the next band begins 2.60 eV above that.", "The remaining notes are on the crystal's structure and ground state.", "The ground state's moments on plutonium are the spins alone, without the orbital moments that spin–orbit coupling brings. The real moments on plutonium, and their order, may be quite different, or they may vanish.", "The magnetic order is undecided, since the lowest states are too close to rank with confidence.", "An order of the f orbitals strains the crystal by up to 0.3% and shifts atoms by up to 0.03 Å, which is averaged out in the structure that is given.", "The electrons with a U may settle in several states, and this is the lowest that a search found in this cell.", "The crystal has moments on Pd, which has no U, and in our tests on such compounds the gap in r²SCAN+U was typically a third of HSE06's."]}, "run_times": {"this_property": ["r²SCAN+U single point with density of states (9 atoms, 100 k-points, 700-point k-mesh for the density of states, spin-polarised): 4.0 min on 16 vCPUs (Intel Xeon)."]}}